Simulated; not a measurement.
{"molecule": "GaCl(OiPr)", "what": "The cross section and rate for the ionisation of chloro(isopropoxo)gallium by electrons, with its polarisability, in the gas", "formula": "C3H7ClGaO", "ligands": {"OiPr": "isopropoxo"}, "about": "Each species is calculated as one molecule in vacuum, in its lowest form found. Molecules are chosen to fill series, and some have never been made.", "series": ["The ions of MCl(OiPr), in the gas", "The ions of Ga(OiPr)X, in the gas", "The ions of GaClX, in the gas", "The ions of GaClₙ(OiPr), in the gas", "The ions of GaCl₂₋ₙ(OiPr)ₙ, in the gas"], "method": {"structure": "The lowest form found of the neutral, a doublet, from starts that the learned potential OrbMol-v2 proposed. It was relaxed in ωB97X-D3(BJ), in PySCF.", "cross_section": "The binary-encounter-Bethe (BEB) model of Kim and Rudd (Phys. Rev. A 50, 3954), a formula with no fitted constant, on the binding and kinetic energies of Hartree–Fock orbitals from PySCF 2.15.1. Those are in def2-TZVP. The level with the largest share (98%) of the orbital that ωB97X-D3(BJ)'s ion lacks is moved to ωB97M-V's vertical ionisation energy, as is any that lies above that, and the others keep Hartree–Fock's energies, which are often too deep. The rates depend strongly on those levels, so they're rougher than the peak. It's the total over all the ions that a collision gives, but leaves out excitation followed by autoionisation. Orbitals of like energies are listed together. Atoms beyond Ne have that basis uncontracted, and SBKJC core potentials, after Huo and Kim (Chem. Phys. Lett. 319, 576). Ionisation from those cores is left out.", "on_G₀W₀'s_levels": "The same sum, on ωB97X-D3(BJ)'s orbitals in that basis, with their binding energies from PySCF's G₀W₀ (density-fitted, by analytic continuation), and with no level moved. Each estimates a band of the photoelectron spectrum, without spin–orbit coupling, though beyond about 20 eV a real band often breaks up into satellites. Levels that DFT puts deeper than 40 eV only keep DFT's energies, and are marked so. A level's make-up is Löwdin's, in the free atoms' orbitals. Each spin has levels of its own, which only roughly stand for the ion's multiplets.", "dipole_and_polarisability": "ωB97M-V without its VV10 term, in PySCF, with all electrons in x2c-TZVPPall and diffuse functions. The polarisability is the electronic part alone, from the dipole in small static fields."}, "checks_against_measurements": ["On 13 measured peak cross sections of main-group molecules (etchants, CO2 and halides of Si, Ga, Ge and Sn), BEB on Hartree–Fock's levels is off by a mean of 1.54 Å² (20.6%), and it misses the limits that were set beforehand (20% in values, 50% in their differences, and 85% of those with the right sign). Its mean signed error is -9.8%, and its largest is 3.71 Å². Its differences between related molecules are 38% off, and 10 of the 11 that are clearly not zero have the right sign. On those 13, BEB on G₀W₀'s levels is off by 22.7%, and misses the limits too. On 7 more (alcohols, oxides of nitrogen and C2H2), which are too few to judge, the two are off by 12.5% and 20.6%, or 16.1% and 19.5% with a rough value for SiMe4.", "The rates, and the cross sections away from the peak, aren't checked.", "On 240 measured photoelectron bands up to 20 eV, of 50 small closed-shell molecules with no metal (matched in order), G₀W₀ is off by a mean of 0.24 eV (1.6%) and at most 1.0 eV, which passes the limit of 3% that was set beforehand. On 58 measured first bands of closed shells, many with heavy atoms, G₀W₀ is off by a mean of 0.15 eV (1.3%) and at most 0.5 eV, which passes the limit of 3% that was set beforehand. Radicals' aren't checked.", "On 16 measured polarisabilities (of hydrides, halides, three metallocenes and OsO4), ωB97M-V is off by a mean of 0.31 Å³ (3.6%), which passes the limit of 6% that was set beforehand, as do its trends. It had no case like this one, so this counts as unchecked."], "vertical_ionisation_energy_eV": {"ωB97M-V": 8.54, "PBE0-D3(BJ)": 8.45, "r²SCAN-D4": 8.42, "B2GP-PLYP-D3(BJ)": 8.41, "CCSD(T)": 8.46}, "Hartree–Fock_orbitals_[binding_eV,kinetic_eV,electrons]": [[9.4, 31.3, 1, "moved to the ionisation energy"], [11.8, 48.9, 3], [12.3, 25.1, 2], [12.4, 26.7, 2], [12.6, 38.6, 1], [13.6, 35.2, 1], [14.0, 34.5, 3], [14.1, 39.5, 1], [14.6, 34.1, 1], [15.0, 26.9, 2], [15.3, 31.9, 1], [15.8, 28.9, 1], [16.4, 35.4, 2], [17.3, 38.0, 2], [17.8, 32.2, 2], [21.8, 40.9, 2], [25.7, 35.1, 2], [28.2, 45.9, 2], [28.7, 29.4, 2], [32.9, 343.3, 10], [36.3, 89.6, 2], [124.1, 166.7, 6], [180.1, 88.6, 2], [306.0, 436.0, 6], [559.0, 794.5, 2]], "BEB_cross_section_Å²": {"10 eV": 0.144, "12 eV": 0.354, "15 eV": 1.62, "20 eV": 4.85, "30 eV": 9.63, "50 eV": 13.8, "70 eV": 14.9, "100 eV": 14.7, "200 eV": 11.9, "500 eV": 7.24, "1000 eV": 4.48}, "its_peak": {"eV": 78, "Å²": 14.9}, "BEB_rate_coefficient_for_Maxwellian_electrons_m³_per_s": {"kT = 2 eV": {"value": 3e-16, "with_the_methods'_highest_and_lowest_ionisation_energies": [3e-16, 3.1e-16]}, "kT = 3 eV": {"value": 2.5e-15, "with_the_methods'_highest_and_lowest_ionisation_energies": [2.5e-15, 2.5e-15]}, "kT = 5 eV": {"value": 1.7e-14, "with_the_methods'_highest_and_lowest_ionisation_energies": [1.7e-14, 1.7e-14]}, "kT = 10 eV": {"value": 9.6e-14, "with_the_methods'_highest_and_lowest_ionisation_energies": [9.6e-14, 9.6e-14]}}, "on_G₀W₀'s_levels": {"G₀W₀_levels_[binding_eV,kinetic_eV,electrons,make-up]": [[8.6, 36.7, 1, "36% Ga 4s, 20% Ga 4p"], [10.5, 56.4, 2, "62% O 2p, 20% C 2p"], [10.9, 47.8, 1, "45% O 2p"], [11.5, 32.8, 1, "65% Cl 3p"], [11.6, 25.4, 2, "89% Cl 3p"], [11.7, 36.7, 1, "37% Cl 3p"], [11.8, 25.4, 1, "84% Cl 3p"], [12.9, 40.9, 1, "24% O 2p, 24% C 2p"], [13.1, 33.9, 3, "50% C 2p, 28% H 1s"], [13.2, 40.2, 1, "34% C 2p, 29% H 1s"], [13.5, 37.2, 1, "33% Cl 3p, 24% C 2p"], [14.2, 27.5, 2, "59% C 2p, 38% H 1s"], [14.6, 29.5, 2, "36% C 2p, 21% H 1s"], [15.1, 34.1, 2, "61% C 2p"], [16.0, 38.4, 2, "42% C 2p, 24% O 2p"], [16.4, 32.7, 2, "55% C 2p, 20% H 1s"], [19.6, 44.1, 1, "25% H 1s, 25% C 2s"], [19.7, 44.7, 1, "24% C 2s, 24% H 1s"], [22.8, 36.2, 2, "48% C 2s, 33% H 1s"], [24.5, 91.6, 2, "36% C 2s"], [24.5, 97.2, 1, "48% Cl 3s, 21% Ga 3d"], [24.7, 112.2, 1, "51% Cl 3s, 26% Ga 3d"], [26.9, 249.8, 2, "72% Ga 3d, 24% Cl 3s"], [26.9, 341.0, 8, "96% Ga 3d"], [30.6, 75.3, 2, "60% O 2s"], [105.9, 165.6, 6, "100% Ga 3p", "DFT's"], [156.8, 87.9, 2, "100% Ga 3s", "DFT's"], [280.1, 435.5, 6, "99% C 1s", "DFT's"], [522.9, 793.8, 2, "100% O 1s", "DFT's"]], "BEB_cross_section_Å²": {"10 eV": 0.118, "12 eV": 0.546, "15 eV": 2.29, "20 eV": 6.06, "30 eV": 11.3, "50 eV": 15.7, "70 eV": 16.7, "100 eV": 16.3, "200 eV": 13.2, "500 eV": 8.05, "1000 eV": 4.99}, "its_peak": {"eV": 76, "Å²": 16.7}, "BEB_rate_coefficient_for_Maxwellian_electrons_m³_per_s": {"kT = 2 eV": 3.8e-16, "kT = 3 eV": 3.2e-15, "kT = 5 eV": 2.1e-14, "kT = 10 eV": 1.1e-13}, "agreement": "Its first level, at 8.64 eV, is 1% above ωB97M-V's vertical ionisation energy. Its peak is 12% above that on Hartree–Fock's levels, and its rate at kT = 3 eV is 29% above theirs."}, "in_ωB97M-V": {"dipole_moment_D": 3.43, "mean_polarisability_Å³": 13.5}, "atoms_in_ωB97X-D3(BJ)_Å": "Ga 0.000 0.000 0.000; Cl -1.458 1.592 -0.107; C 0.758 -3.153 -0.837; C 0.039 -2.812 0.464; C 0.993 -2.735 1.651; O -0.714 -1.611 0.334; H 0.045 -3.175 -1.676; H 1.533 -2.398 -1.058; H 1.253 -4.135 -0.774; H -0.709 -3.600 0.667; H 0.447 -2.461 2.566; H 1.773 -1.973 1.469; H 1.498 -3.699 1.821", "run_times": ["ωB97X-D3(BJ) relaxations of a neutral species, with its vibrations, and its single points in four functionals and with spin–orbit coupling, and its ions at that structure, its Hartree–Fock orbitals and its dipole in small fields, in PySCF (13 atoms): 557 s on 8 vCPUs (AMD EPYC).", "ωB97X-D3(BJ) single points of a neutral and its cation, with the neutral's Hartree–Fock orbitals and G0W0 levels, in PySCF (13 atoms): 284 s on 4 vCPUs (AMD EPYC)."]}